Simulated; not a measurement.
{"formula": "Ge5Si11", "space_group": "Cm", "property": "point defect", "of": {"defect": "Sn on Ge's site", "site": ["Ge", "2a", 0.8702, 0, 0.0582]}, "method": {"name": "r²SCAN supercell at one k-point, searched from several starting structures in PBEsol, corrected for its size, and set against HSE06's band edges", "program": "VASP 6.6.1, with our DFT code for the band edges and the permittivity, and pydefect 0.10.1 for the correction"}, "notes": ["An electron that might trap itself beside it wasn't sought. Only the nearest neighbours are listed, so longer bonds may be left out."], "structure": {"cell": {"a": 27.809, "b": 3.895, "c": 13.492, "beta": 113.83}, "sites": [["Ge", "2a", 0, 0, 0], ["Ge", "2a", 0.028, 0, 0.3565], ["Ge", "2a", 0.1241, 0, 0.4375], ["Ge", "2a", 0.4036, 0, 0.1725], ["Ge", "2a", 0.528, 0, 0.6073], ["Ge", "2a", 0.6534, 0, 0.0443], ["Ge", "2a", 0.7478, 0, 0.6263], ["Ge", "2a", 0.7795, 0, 0.4808], ["Ge", "2a", 0.8702, 0, 0.0582], ["Ge", "2a", 0.9038, 0, 0.9169], ["Si", "2a", 0.0295, 0, 0.8557], ["Si", "2a", 0.1222, 0, 0.9321], ["Si", "2a", 0.1537, 0, 0.7935], ["Si", "2a", 0.1549, 0, 0.2944], ["Si", "2a", 0.2475, 0, 0.3697], ["Si", "2a", 0.2467, 0, 0.8731], ["Si", "2a", 0.279, 0, 0.2312], ["Si", "2a", 0.2797, 0, 0.7366], ["Si", "2a", 0.372, 0, 0.3137], ["Si", "2a", 0.3721, 0, 0.8071], ["Si", "2a", 0.4039, 0, 0.6694], ["Si", "2a", 0.497, 0, 0.7498], ["Si", "2a", 0.4976, 0, 0.2463], ["Si", "2a", 0.5304, 0, 0.1109], ["Si", "2a", 0.623, 0, 0.1881], ["Si", "2a", 0.6228, 0, 0.6863], ["Si", "2a", 0.6539, 0, 0.5482], ["Si", "2a", 0.7482, 0, 0.1236], ["Si", "2a", 0.7762, 0, 0.9805], ["Si", "2a", 0.8741, 0, 0.5619], ["Si", "2a", 0.9033, 0, 0.4206], ["Si", "2a", 0.9959, 0, 0.4966]], "relaxed_in": "r²SCAN", "starting_structure": "a calculated one from the Open Quantum Materials Database"}, "values": {"host_band_gap_eV": 1.05, "stable_charges": [0], "transition_levels": [], "formation_energy_with_fermi_level_at_valence_band_top_eV": {"0": 0.51}, "formation_energy_with_fermi_level_in_mid_gap_eV": 0.51, "growth_for_these_energies": {"favours_the_defect": "most", "chemical_potentials_from_elements_at_0_K_eV": {"Sn": 0.0, "Ge": 0.0}, "in_equilibrium_with": ["the phases into which the crystal would decompose, in its place", "elemental Ge", "elemental Sn"]}}, "ground_state": {"method": "r²SCAN", "program": "our DFT code", "energy_above_hull_meV_per_atom": 7, "magnetic_order": "none"}, "notes_on_the_results": {"notes": ["Charges from +2 to −2 were calculated, in a supercell of 96 atoms whose images lie 11.7 Å apart. There, at one mean-value k-point, away from Γ, VASP relaxed 17 defect structures with PBEsol, and then, with r²SCAN, the best at each charge that the defect held. A relaxation stops, often at its first step in the second functional, once it is predicted to gain under 4 meV more in the first or 8 meV in the second, and that gain is counted. One that runs out of steps may have up to 50 meV left. The size correction (after Kumagai and Oba) uses a static permittivity of 12.6 to 12.7 by axis. Of three sites it is on the one that is lowest at a charge of 0, by 0.03 and 0.04 eV in PBEsol. Its other charges were started only there, and on another site its levels may differ. Of the ten sites that Ge has, only three were calculated.", "Aligned by the mean electrostatic potential, HSE06's valence-band top lies 0.22 eV below r²SCAN's, and its conduction-band bottom 0.11 eV above r²SCAN's, whose gap is 0.72 eV with the supercell's settings. Unless it is said below, a deep level stays put while those edges move, so its depth changes by that edge's shift.", "The defect is neutral at every Fermi level, with no level in the gap.", "At a charge of 0, it has 1 Si at 2.54 Å and 3 Ge at 2.56 Å, where Ge had 1 Si at 2.39 Å and 3 Ge at 2.43 Å.", "These energies put the crystal 7 meV per atom above its competing phases of other formulas, which is within the functional's error, so it is taken as level with them, which narrows the chemical potentials' range or fixes them.", "The remaining notes are on the crystal's structure and ground state.", "At its size, the gap in r²SCAN is typically 20 to 40% too narrow, by our tests, and can be under half the real one."], "on_the_method": {"known_error": "This sort of defect wasn't checked systematically, but donors' levels deeper than 0.1 eV were 0.4 eV from measured ones on average, and anion vacancies' 0.6 eV; formation energies were 0.5 eV off for Schottky and Frenkel pairs, nearly all in halides, and a like calculation of neutral oxygen vacancies was 0.8 eV off."}}, "run_times": {"this_property": ["Our DFT code, r²SCAN single point (32 atoms, 20 k-points): 22 s on 4 vCPUs (AMD EPYC).", "Our DFT code, HSE06 single point with band energies (32 atoms, 20 k-points, bands at 3 k-points): 5.2 min on 32 vCPUs (AMD EPYC).", "Our DFT code, r²SCAN single point with band energies (32 atoms, 48 k-points, bands at 4 k-points): 17 s on 16 vCPUs (AMD EPYC).", "Our DFT code, r²SCAN DFPT Γ-point phonons, permittivity and Born charges with their ground state (32 atoms, 80 k-points, further k-points of its own for the field's response): 23 min on 16 vCPUs (AMD EPYC).", "pydefect, finite-size charge corrections, 12 runs: 3 to 4 s each on 4 vCPUs (AMD EPYC), summing to 41 s.", "Its runs, timed or not, include those on the perfect crystal, and any on an element, but not those behind its hull of competing phases."]}}